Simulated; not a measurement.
{"material": "amorphous Si₇₈Al₁₄B₈ oxynitride with 14% N", "family": "silicate glasses and oxynitrides", "design": {"base": "Si", "second": "Al", "second_percent": 14, "third": "B", "third_percent": 8, "fourth": null, "fourth_percent": 0, "nitrogen": 14}, "nominal_atomic_percent": {"Al": 5.06, "B": 2.89, "N": 8.94, "O": 54.91, "Si": 28.2}, "method": "One cell of this glass, which learned potentials quenched from the melt and DFT then relaxed. One cell's values scatter about the glass's. Springs kept the hot anions from pairing. So fast a quench leaves more disorder than a real glass has, and the composition may really crystallise or unmix. VASP then calculated the cells in r²SCAN+rVV10 at one k-point, without spin. A learned potential proposes how the ions follow a strain or a field, and directions in which it slides are pinned. That can leave one cell's modulus a fifth too high. The moduli are Voigt's averages, an upper bound. Neighbours are counted within 1.32 times the cation's usual distance to its three nearest anions, and their means are over the cations. The mean bond length averages each kind of bond's median. The formation energy is from the elements' crystals and molecules, with no correction. The electrons' responses are plain r²SCAN's. The spectrum is of independent electrons on a finer mesh, with the empty bands raised by HSE06's shift. Tauc's line is fitted where α is 30,000 to 200,000 per cm, and no gap is given where it ends well below the cells' lowest transitions. The index is at 633 nm, from ε∞ in a finite field, with that spectrum's dispersion.", "check_against_measurements": {"summary": "Against measurements on dense films and bulk glasses of oxides and oxynitrides, this method's mean error, and its root-mean-square error in a change, were: density 1% low and 5% (45 cases); Young's modulus 18% low and 21% (29 cases); index 1% high and 3% (34 cases); dielectric constant κ 3% low and 37% (76 cases); Tauc gap 13% low and 23% (31 cases, and 1 with no value). Over amorphous materials of all sorts, they were 1% high and 2% for 50 bond lengths, and 1% high and 13% for 53 coordination numbers. No formation energy or thermal conductivity was compared.", "properties": {"density": {"bar": "met", "least_change_taken_as_resolved": "12%"}, "Young's modulus": {"bar": "missed, with an error in a change of 21% (23% among films), against a bar of 11% and 64% for predicting no change", "least_change_taken_as_resolved": "26%"}, "refractive index": {"bar": "missed, with an error in a change of 4.1% among films, against a bar of 3.5% and 19% for predicting no change", "least_change_taken_as_resolved": "7%"}, "dielectric constant κ": {"bar": "missed, with an error in a change of 37% (45% among films), against a bar of 15% and 90% for predicting no change", "least_change_taken_as_resolved": "57%"}, "Tauc gap": {"bar": "missed, with an error in a change of 23%, against a bar of 9% and 39% for predicting no change", "least_change_taken_as_resolved": "26%"}, "mean bond length": {"bar": "missed, with an error in a change of 2.7% among films, against a bar of 2% and 22% for predicting no change", "least_change_taken_as_resolved": "4%"}, "mean coordination number": {"bar": "missed, with an error in a change of 13% (15% among films), against a bar of 10% and 69% for predicting no change", "least_change_taken_as_resolved": "17%"}}}, "atoms_in_the_cell": {"Al": 6, "B": 3, "N": 9, "O": 56, "Si": 28}, "density_g_per_cm3": 2.507, "youngs_modulus_gpa": 99.574, "mean_coordination": 3.946, "mean_bond_length_angstrom": 1.651, "formation_energy_ev_per_atom": -2.656, "static_dielectric_constant": 5.052, "refractive_index": 1.583, "tauc_gap_ev": 6.476, "bulk_modulus_gpa": 60.774, "shear_modulus_gpa": 40.579, "electronic_dielectric_constant": 2.47, "hse06_gap_between_levels_at_gamma_ev": 5.09, "failures": [], "structure_from_the_learned_potential": {"cubic_cell_side_angstrom": 11.031, "positions_angstrom": {"Al": [[10.492, 1.194, 10.428], [10.133, 0.595, 2.081], [4.113, 9.348, 9.161], [5.689, 4.803, 9.364], [0.402, 4.091, 0.408], [1.108, 9.734, 0.871]], "B": [[8.147, 4.938, 4.58], [9.232, 6.038, 0.699], [4.086, 9.688, 0.943]], "N": [[1.232, 4.652, 4.77], [2.765, 9.085, 0.793], [0.263, 1.319, 3.262], [4.088, 3.335, 4.919], [9.846, 7.309, 0.647], [2.673, 10.559, 8.946], [4.929, 9.855, 10.808], [0.272, 4.059, 2.251], [2.608, 2.717, 3.176]], "O": [[10.391, 7.024, 9.039], [0.491, 0.894, 8.745], [7.99, 6.272, 4.837], [2.65, 5.297, 6.945], [0.125, 9.047, 2.125], [4.621, 5.861, 8.629], [5.831, 3.246, 8.784], [8.413, 6.732, 7.352], [7.143, 3.235, 1.426], [4.876, 0.929, 8.257], [4.452, 10.016, 2.235], [9.284, 4.637, 8.408], [7.201, 9.953, 9.395], [1.841, 4.413, 10.498], [10.974, 5.916, 6.78], [1.532, 2.415, 0.853], [5.691, 5.33, 2.123], [8.268, 5.669, 1.574], [4.176, 7.301, 6.319], [10.726, 6.56, 3.186], [7.456, 1.211, 8.081], [5.003, 9.324, 7.678], [4.567, 9.47, 4.984], [7.048, 4.087, 4.62], [7.345, 9.483, 1.019], [0.371, 9.506, 7.482], [6.819, 0.873, 0.189], [9.325, 1.724, 0.919], [2.566, 1.847, 7.519], [0.708, 3.606, 7.481], [3.242, 7.866, 9.46], [2.365, 0.743, 4.902], [6.642, 9.865, 3.584], [3.301, 2.08, 10.016], [9.43, 4.481, 4.273], [9.283, 0.262, 9.7], [3.267, 5.368, 3.041], [10.68, 2.958, 10.095], [5.367, 5.053, 6.374], [8.708, 8.287, 2.916], [8.975, 10.365, 7.237], [9.822, 4.99, 10.936], [9.444, 8.375, 5.733], [3.767, 6.513, 0.71], [3.982, 3.876, 0.82], [0.233, 0.214, 0.678], [8.1, 2.972, 10.118], [6.623, 5.242, 10.703], [10.928, 10.352, 5.092], [0.429, 9.254, 10.09], [0.244, 1.534, 6.132], [1.287, 7.001, 10.987], [6.708, 8.25, 5.999], [6.081, 2.421, 6.325], [4.795, 0.847, 3.942], [8.804, 10.875, 2.762]], "Si": [[6.562, 10.289, 10.873], [6.063, 1.963, 7.867], [3.349, 1.077, 8.723], [4.134, 5.293, 1.672], [9.79, 6.097, 7.861], [7.852, 9.629, 2.556], [4.162, 5.896, 7.092], [8.227, 10.922, 8.574], [0.717, 0.706, 4.792], [5.09, 10.283, 3.685], [10.88, 4.982, 3.638], [3.517, 1.772, 4.286], [2.83, 7.598, 10.972], [1.161, 4.862, 6.495], [10.168, 9.677, 6.373], [5.128, 8.621, 6.266], [10.967, 7.63, 10.389], [2.807, 4.176, 4.05], [8.094, 7.46, 5.921], [0.972, 2.013, 7.47], [7.795, 2.108, 0.462], [2.759, 3.199, 11.016], [9.36, 3.86, 9.779], [10.138, 7.82, 2.323], [1.049, 10.238, 8.751], [1.109, 2.569, 2.488], [6.909, 4.831, 1.201], [5.671, 3.741, 5.489]]}}, "structure_relaxed_by_dft": {"cubic_cell_side_angstrom": 10.987, "positions_angstrom": {"Al": [[10.453, 1.192, 10.391], [10.092, 0.575, 2.072], [4.082, 9.295, 9.114], [5.692, 4.806, 9.337], [0.419, 4.088, 0.39], [1.105, 9.7, 0.878]], "B": [[8.12, 4.904, 4.558], [9.192, 6.015, 0.717], [4.056, 9.644, 0.925]], "N": [[1.226, 4.637, 4.759], [2.746, 9.027, 0.792], [0.262, 1.312, 3.244], [4.08, 3.341, 4.897], [9.786, 7.292, 0.664], [2.659, 10.517, 8.91], [4.903, 9.789, 10.751], [0.275, 4.052, 2.232], [2.597, 2.712, 3.166]], "O": [[10.318, 7.001, 9.014], [0.49, 0.899, 8.708], [7.947, 6.236, 4.809], [2.652, 5.266, 6.933], [0.109, 9.036, 2.133], [4.634, 5.875, 8.607], [5.806, 3.25, 8.753], [8.351, 6.714, 7.321], [7.095, 3.205, 1.445], [4.876, 0.913, 8.224], [4.401, 10.041, 2.205], [9.228, 4.619, 8.368], [7.176, 9.894, 9.336], [1.859, 4.402, 10.425], [10.928, 5.912, 6.756], [1.535, 2.418, 0.838], [5.676, 5.329, 2.141], [8.257, 5.619, 1.612], [4.153, 7.262, 6.261], [10.69, 6.543, 3.189], [7.455, 1.223, 8.064], [4.974, 9.277, 7.638], [4.515, 9.444, 4.949], [7.026, 4.053, 4.584], [7.318, 9.402, 0.997], [0.36, 9.45, 7.461], [6.785, 0.846, 0.191], [9.289, 1.709, 0.914], [2.568, 1.859, 7.488], [0.696, 3.603, 7.467], [3.18, 7.828, 9.397], [2.37, 0.736, 4.88], [6.585, 9.807, 3.549], [3.317, 2.057, 9.984], [9.406, 4.452, 4.27], [9.269, 0.227, 9.662], [3.237, 5.365, 3.025], [10.638, 2.95, 10.051], [5.375, 5.037, 6.365], [8.655, 8.244, 2.938], [8.937, 10.323, 7.183], [9.781, 4.982, 10.891], [9.414, 8.324, 5.694], [3.775, 6.487, 0.682], [3.982, 3.86, 0.832], [0.25, 0.226, 0.677], [8.057, 2.951, 10.086], [6.631, 5.226, 10.677], [10.904, 10.301, 5.065], [0.425, 9.211, 10.064], [0.248, 1.54, 6.102], [1.262, 6.946, 10.956], [6.672, 8.236, 5.939], [6.062, 2.403, 6.299], [4.797, 0.869, 3.936], [8.746, 10.832, 2.736]], "Si": [[6.534, 10.219, 10.815], [6.054, 1.961, 7.844], [3.347, 1.067, 8.682], [4.124, 5.283, 1.672], [9.732, 6.081, 7.826], [7.806, 9.575, 2.539], [4.159, 5.877, 7.071], [8.207, 10.87, 8.532], [0.72, 0.707, 4.767], [5.048, 10.26, 3.657], [10.842, 4.963, 3.627], [3.512, 1.782, 4.273], [2.801, 7.547, 10.916], [1.157, 4.852, 6.476], [10.135, 9.624, 6.335], [5.093, 8.591, 6.217], [10.902, 7.598, 10.364], [2.791, 4.172, 4.038], [8.049, 7.431, 5.879], [0.97, 2.013, 7.447], [7.752, 2.086, 0.473], [2.769, 3.188, 10.963], [9.312, 3.847, 9.742], [10.089, 7.797, 2.337], [1.039, 10.192, 8.723], [1.103, 2.561, 2.471], [6.891, 4.808, 1.226], [5.66, 3.729, 5.468]]}}, "run_times": ["melt and quench on the learned potential PET-MAD-S 1.6 (with VASP's single points, to correct its pressure), 6 runs (100 to 102 atoms): 2,830 to 3,254 s each on 4 vCPUs (Intel Xeon).", "r²SCAN+rVV10 relaxation in VASP, 6 runs (100 to 102 atoms): 194 to 433 s each on 16 vCPUs (AMD EPYC, Intel Xeon).", "r²SCAN response to a field in VASP, 4 runs (100 to 102 atoms): 553 to 1,516 s each on 16 vCPUs (AMD EPYC, Intel Xeon).", "r²SCAN+rVV10 force constants in VASP, 4 runs (100 to 102 atoms): 513 to 778 s each on 16 vCPUs (AMD EPYC, Intel Xeon).", "r²SCAN+rVV10 elastic constants in VASP, 6 runs (100 to 102 atoms): 506 to 878 s each on 16 vCPUs (AMD EPYC, Intel Xeon).", "HSE06 levels in VASP, 4 runs (100 to 102 atoms): 123 to 153 s each on 16 vCPUs (AMD EPYC, Intel Xeon).", "r²SCAN optical spectrum in VASP, 4 runs (100 to 102 atoms): 347 to 628 s each on 16 vCPUs (AMD EPYC, Intel Xeon).", "r²SCAN response to a field in VASP (again, by damped steps, as the Born charges had missed their sum rule), 2 runs (100 to 102 atoms): 1,384 to 2,015 s each on 16 vCPUs (AMD EPYC)."]}